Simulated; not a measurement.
{"series": "surface segregation, as the face changes (dopant: Sb; its sublattice: anion sites; crystal: AlN; cover: none)", "what_changes": "the face", "about": "These values are gathered from the members' own records, and the series may have further members that aren't given here. A pair of members is compared in the methods that have both. The methods disagree on it if two put it in opposite orders, each by more than any stated margin, and it's otherwise too close to tell if one is within that margin. Signs are counted likewise. A percentage is null where the mean size is within the margin. Agreement between methods doesn't show that they're right.", "quantities": [{"quantity": "the segregation energy from a deep layer to the lowest site in the outermost layer of the atoms that it replaces, with any cover left in place, in eV", "methods_and_checks": ["Plane-wave PAW DFT on slabs in VASP 6.6.1, with no zero-point terms. The structures were relaxed with r²SCAN+rVV10, and any other method is a single point on those. This sort of step missed our check against measurements. Against 6 measured segregation enthalpies on Si(001) and Ge(001), r²SCAN+rVV10 was off by 0.29 eV on average (53% of their mean size), and too low in 4. On the same structures the error was 0.30 eV (53%) in HSE06-D3(BJ), 0.26 eV (47%) in rev-vdW-DF2, 0.28 eV (51%) in RPBE. Of 9 differences over 0.3 eV between those cases, r²SCAN+rVV10 had the right sign in 8, and was off by 0.39 eV (72%) on average. The references are all one laboratory's, from growth that may not have reached equilibrium, and no compound was checked. These checks, and any counts of repeated searches, are from calculations in our DFT code, another code. On our DFT code's structures for 81 cases, VASP's barriers and energies differed from that code's by a mean 0.016 eV in r²SCAN+rVV10 (1.4% of their mean size), by 0.009 eV or less in HSE06-D3(BJ) and RPBE (under 1%), and by 0.031 eV in rev-vdW-DF2 (3%). In the 38 quickest of 64 cases that were repeated whole, r²SCAN+rVV10's values differed by a median 0.013 eV (1%). But three of those searches ended with another path or site, and had values up to fourfold, or 1.5 eV, apart. RPBE has no dispersion term, so can put a state that dispersion binds, as it does a large adsorbed molecule, far too high. The methods' agreement is therefore also counted without it. "], "members": [{"member": "(0001)-2×2 with metal adatoms", "note": "Its own record lists a doubt.", "r²SCAN+rVV10": -8.15, "HSE06-D3(BJ)": -7.62, "rev-vdW-DF2": -7.93, "RPBE": -8.6}, {"member": "(11-20)", "note": "Its own record lists a doubt.", "r²SCAN+rVV10": -7.61, "HSE06-D3(BJ)": -7.06, "rev-vdW-DF2": -7.26, "RPBE": -7.38}], "agreement": {"margin": 0.03, "all methods but RPBE": {"on_each_member's_sign": {"agree": 2, "disagree": 0}, "on_each_pair's_order": {"agree": 1, "disagree": 0}}, "all methods": {"on_each_member's_sign": {"agree": 2, "disagree": 0}, "on_each_pair's_order": {"agree": 1, "disagree": 0}}, "HSE06-D3(BJ) against r²SCAN+rVV10": {"on_each_member's_sign": {"agree": 2, "disagree": 0}, "on_each_pair's_order": {"agree": 1, "disagree": 0}, "mean_difference": 0.54, "mean_absolute_difference_as_percent_of_the_mean_size": 6.9, "mean_absolute_difference_in_changes_between_members_as_percent_of_their_mean_size": 3.7}, "rev-vdW-DF2 against r²SCAN+rVV10": {"on_each_member's_sign": {"agree": 2, "disagree": 0}, "on_each_pair's_order": {"agree": 1, "disagree": 0}, "mean_difference": 0.285, "mean_absolute_difference_as_percent_of_the_mean_size": 3.6, "mean_absolute_difference_in_changes_between_members_as_percent_of_their_mean_size": 24.1}, "RPBE against r²SCAN+rVV10": {"on_each_member's_sign": {"agree": 2, "disagree": 0}, "on_each_pair's_order": {"agree": 1, "disagree": 0}, "mean_difference": -0.11, "mean_absolute_difference_as_percent_of_the_mean_size": 4.3, "mean_absolute_difference_in_changes_between_members_as_percent_of_their_mean_size": 125.9}}}, {"quantity": "the segregation energy from a deep layer to the lowest site in the second outermost layer of the atoms that it replaces, with any cover left in place, in eV", "methods_and_checks": ["Plane-wave PAW DFT on slabs in VASP 6.6.1, with no zero-point terms. The structures were relaxed with r²SCAN+rVV10, and any other method is a single point on those. This sort of step missed our check against measurements. Against 6 measured segregation enthalpies on Si(001) and Ge(001), r²SCAN+rVV10 was off by 0.29 eV on average (53% of their mean size), and too low in 4. On the same structures the error was 0.30 eV (53%) in HSE06-D3(BJ), 0.26 eV (47%) in rev-vdW-DF2, 0.28 eV (51%) in RPBE. Of 9 differences over 0.3 eV between those cases, r²SCAN+rVV10 had the right sign in 8, and was off by 0.39 eV (72%) on average. The references are all one laboratory's, from growth that may not have reached equilibrium, and no compound was checked. These checks, and any counts of repeated searches, are from calculations in our DFT code, another code. On our DFT code's structures for 81 cases, VASP's barriers and energies differed from that code's by a mean 0.016 eV in r²SCAN+rVV10 (1.4% of their mean size), by 0.009 eV or less in HSE06-D3(BJ) and RPBE (under 1%), and by 0.031 eV in rev-vdW-DF2 (3%). In the 38 quickest of 64 cases that were repeated whole, r²SCAN+rVV10's values differed by a median 0.013 eV (1%). But three of those searches ended with another path or site, and had values up to fourfold, or 1.5 eV, apart. RPBE has no dispersion term, so can put a state that dispersion binds, as it does a large adsorbed molecule, far too high. The methods' agreement is therefore also counted without it. "], "members": [{"member": "(0001)-2×2 with metal adatoms", "note": "Its own record lists a doubt.", "r²SCAN+rVV10": -1.12, "HSE06-D3(BJ)": -1.09, "rev-vdW-DF2": -1.07, "RPBE": -1.12}, {"member": "(11-20)", "note": "Its own record lists a doubt.", "r²SCAN+rVV10": -1.72, "HSE06-D3(BJ)": -1.49, "rev-vdW-DF2": -1.66, "RPBE": -1.7}], "agreement": {"margin": 0.03, "all methods but RPBE": {"on_each_member's_sign": {"agree": 2, "disagree": 0}, "on_each_pair's_order": {"agree": 1, "disagree": 0}}, "all methods": {"on_each_member's_sign": {"agree": 2, "disagree": 0}, "on_each_pair's_order": {"agree": 1, "disagree": 0}}, "HSE06-D3(BJ) against r²SCAN+rVV10": {"on_each_member's_sign": {"agree": 2, "disagree": 0}, "on_each_pair's_order": {"agree": 1, "disagree": 0}, "mean_difference": 0.13, "mean_absolute_difference_as_percent_of_the_mean_size": 9.2, "mean_absolute_difference_in_changes_between_members_as_percent_of_their_mean_size": 33.3}, "rev-vdW-DF2 against r²SCAN+rVV10": {"on_each_member's_sign": {"agree": 2, "disagree": 0}, "on_each_pair's_order": {"agree": 1, "disagree": 0}, "mean_difference": 0.055, "mean_absolute_difference_as_percent_of_the_mean_size": 3.9, "mean_absolute_difference_in_changes_between_members_as_percent_of_their_mean_size": 1.7}, "RPBE against r²SCAN+rVV10": {"on_each_member's_sign": {"agree": 2, "disagree": 0}, "on_each_pair's_order": {"agree": 1, "disagree": 0}, "mean_difference": 0.01, "mean_absolute_difference_as_percent_of_the_mean_size": 0.7, "mean_absolute_difference_in_changes_between_members_as_percent_of_their_mean_size": 3.3}}}]}